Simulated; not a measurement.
{"formula": "Sn5Te4Se", "space_group": "I4/mmm", "property": "Bader charges", "method": {"name": "r²SCAN+rVV10, with Bader's analysis of the density", "program": "our DFT code", "known_error": "In our tests on over 100 crystals, our DFT code's and VASP's mean charges of an element differed by 0.01 e in the median, and by about 0.3 e at most, in perchlorates, where our DFT code's match a calculation with all the electrons."}, "notes": ["Sites are numbered by element in the order of the structure's list, and are given only where an element's atoms differ by 0.05 e or more.", "A Bader charge is not an oxidation state: in a salt it's usually smaller, and in an alloy it also counts how the atoms share the space.", "Our own script averages the atoms' charges, and gives any maximum of the density on a bond between two like atoms of a non-metal or metalloid to those atoms.", "Electrons between the atoms, as in an electride, count as an atom's unless the density has a maximum there.", "The values leave out spin–orbit coupling."], "caution": "The crystal's structure or ground state is in some doubt; see the notes after the results.", "values": {"mean_charges_e": {"Sn": 0.73, "Te": -0.68, "Se": -0.91}, "charges_of_unlike_sites_e": {"Sn1": 0.83, "Sn2": 0.68, "Sn3": 0.72}, "mean_basin_volumes_Å3": {"Sn": 25.4, "Te": 37.0, "Se": 32.6}}, "structure": {"cell": {"a": 4.433, "c": 31.322}, "sites": [["Sn", "2a", 0, 0, 0], ["Sn", "4e", 0, 0, 0.2007], ["Sn", "4e", 0, 0, 0.4044], ["Te", "4e", 0, 0, 0.0998], ["Te", "4e", 0, 0, 0.3014], ["Se", "2b", 0, 0, 0.5]], "relaxed_in": "r²SCAN+rVV10", "starting_structure": "a calculated one from the Alexandria database"}, "ground_state": {"method": "r²SCAN+rVV10", "program": "our DFT code", "energy_above_hull_meV_per_atom": 24, "magnetic_order": "none"}, "notes_on_the_results": {"notes": ["The remaining notes are on the crystal's structure and ground state.", "The ground state's bands, in r²SCAN+rVV10, touch or overlap only slightly, and that functional can close a real gap."]}, "run_times": {"this_property": ["Our DFT code, r²SCAN+rVV10 single point with Bader charges (10 atoms, 144 k-points): 41 s on 4 vCPUs (AMD EPYC)."]}}